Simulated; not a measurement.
{"formula": "YFeGe", "space_group": "I4/mmm", "property": "relaxed structure and formation energy", "method": {"name": "r²SCAN", "program": "dft", "known_error": "On magnetic metals in our tests, it missed measured formation enthalpies by 0.08 eV per atom and volumes by 2% on average. Its competing phases and elements may have used any of our builds. Put on one zero, their energies agreed within 0.13 meV per atom in nine of ten, but about one magnetic run in fifty ended in another state."}, "notes": ["A learned potential took the relaxation's first steps, and DFT finished it. No distortion of lower symmetry was looked for, except any that an order of spins or orbitals brings, so the crystal may be unstable against one.", "The hull is built from a list of measured and predicted phases of these elements, in the same method. Most of those were relaxed by a learned potential and then loosely by DFT, which in a few left the potential's cell as it was.", "In our tests the cohesive energies of 22 transition metals missed by 0.4 eV per atom on average, and a compound carries its elements' errors in proportion.", "The states at the Fermi level are averaged over about 0.1 eV.", "The formation energy is relative to hcp Y (ferromagnetic in r²SCAN, unlike the real metal; the moments lower that metal by about 40 meV per Y atom), ferromagnetic bcc Fe and diamond Ge.", "r²SCAN puts the magnetic metals Cr, Fe and Co too low in energy beside many of their compounds, so one that has been made can seem unstable, most of all where that element is among its competing phases. In our tests, the formation energies of CoSb, Co₂P, Zr₂Co, HfCo₂, FeGe, FeSi and Cr₃Si lay about 0.1 to 0.2 eV per atom above measured ones, but those of Pt's alloys with Cr or Fe (CrPt₃, FePt, FePt₃ and Fe₃Pt) lay about as far below.", "r²SCAN can give a metal moments that are too large, or that the real one lacks, and can choose the wrong order."], "values": {"formation_energy_eV_per_atom": -0.526, "energy_above_hull_meV_per_atom": 125, "cohesive_energy_eV_per_atom": 4.75, "band_gap_eV": 0.0, "states_at_fermi_level_per_eV_per_atom": 0.55, "unenhanced_sommerfeld_coefficient_mJ_per_K2_per_mol_of_atoms": 1.29, "density_g_per_cm3": 6.34, "volume_Å3_per_atom": 18.97, "magnetic_order": "ferromagnetic", "kind_of_order_is_decided_in_this_method": true, "net_moment_μB_per_formula_unit": 2.07, "dimensions_of_bonding": 3, "is_polar": false, "nearest_neighbours_Å": {"Fe–Ge": 2.56, "Y–Ge": 2.91}, "neighbours": {"Y": "5 Ge (4 at 2.91 and 1 at 3.23 Å), 4 Fe at 3.14 Å and 4 Y at 3.69 Å", "Fe": "4 Ge at 2.56 Å, 4 Fe at 2.79 Å and 4 Y at 3.14 Å", "Ge": "4 Fe at 2.56 Å, 5 Y (4 at 2.91 and 1 at 3.23 Å) and 1 Ge at 3.24 Å"}, "lowest_mixture_of_other_formulas": [{"formula": "YGe", "space_group": "Cmcm", "share_of_atoms": 0.667, "formation_energy_eV_per_atom": -0.977, "structure_is_from": "the Materials Project"}, {"formula": "Fe", "share_of_atoms": 0.333}], "energy_above_that_mixture_meV_per_atom": 125}, "structure": {"cell": {"a": 3.951, "c": 14.582}, "sites": [["Y", "4e", 0, 0, 0.1675], ["Fe", "4c", 0, 0.5, 0], ["Ge", "4e", 0, 0, 0.3889]], "relaxed_in": "r²SCAN", "before_relaxation": {"source": "a calculated one from the Alexandria database", "space_group": "I4/mmm", "cell": {"a": 4.056, "c": 13.523}, "sites": [["Y", "4e", 0, 0, 0.1511], ["Fe", "4c", 0, 0.5, 0], ["Ge", "4e", 0, 0, 0.3936]]}}, "notes_on_the_results": {"notes": ["Another structure of this formula, one built by analogy with a form of ScFeGe, in space group P-62m, lies 18 meV per atom below the crystal. That structure has a formation energy of −0.544 eV per atom and 19.1 Å³ per atom, and is listed with 9 atoms in its primitive cell. On its own mesh of k-points, that structure's gap is zero in r²SCAN."]}, "run_times": {"relaxation_and_ground_state": ["The learned potential PET-OMat, first guess at the structure, which DFT may not use (6 atoms): 12 s on 4 vCPUs (AMD EPYC).", "r²SCAN single point, 14 runs: from 8 s (6 atoms, 100 k-points, spin-polarised) to 62 s (6 atoms, 800 k-points, spin-polarised) on 4 vCPUs (Intel Xeon), summing to 6.2 min.", "r²SCAN single point, 7 runs (spin-polarised): from 11 s (12 atoms, 392 k-points) to 85 s (24 atoms, 128 k-points, light settings) on 16 vCPUs (Intel Xeon), summing to 4.4 min.", "r²SCAN relaxation, 5 runs (spin-polarised): from 10 s (6 atoms, 400 k-points, 2 steps) to 41 s (24 atoms, 98 k-points, 5 steps) on 16 vCPUs, summing to 1.8 min.", "r²SCAN relaxation, 2 runs (6 atoms, 400 k-points): 10 s (2 steps) and 24 s (7 steps) on 4 vCPUs (Intel Xeon).", "r²SCAN single point with band energies (6 atoms, 800 k-points, bands at 172 k-points, spin-polarised): 21 s on 16 vCPUs (Intel Xeon).", "Together these used 2.2 vCPU-hours."]}}